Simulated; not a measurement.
{"formula": "MgCoCl4·8H2O", "space_group": "P-1", "property": "Bader charges", "method": {"name": "r²SCAN+U+rVV10 (U = 2.3 eV on Co), with Bader's analysis of the density", "program": "our DFT code", "known_error": "In our tests on over 100 crystals, our DFT code's and VASP's mean charges of an element differed by 0.01 e in the median, and by about 0.3 e at most, in perchlorates, where our DFT code's match a calculation with all the electrons."}, "notes": ["A Bader charge is not an oxidation state: in a salt it's usually smaller, and in an alloy it also counts how the atoms share the space.", "Our own script averages the atoms' charges, and gives any maximum of the density on a bond between two like atoms of a non-metal or metalloid to those atoms.", "The remaining notes are on the crystal's structure and ground state.", "In our tests on oxides, the gap in r²SCAN with a U missed measured ones by 0.5 eV on average, and was about as often too wide as too narrow.", "r²SCAN+U+rVV10 can choose the wrong magnetic order, or give one to a crystal that really has none."], "values": {"mean_charges_e": {"Mg": 1.78, "Co": 1.36, "O": -1.26, "H": 0.62, "Cl": -0.73}, "mean_basin_volumes_Å3": {"Mg": 4.6, "Co": 10.0, "O": 17.2, "H": 2.1, "Cl": 29.8}}, "structure": {"cell": {"a": 5.975, "b": 6.265, "c": 8.345, "alpha": 80.91, "beta": 89.91, "gamma": 82.74}, "sites": [["Mg", "1a", 0, 0, 0], ["Co", "1h", 0.5, 0.5, 0.5], ["O", "2i", 0.0989, 0.6793, 0.0967], ["O", "2i", 0.1719, 0.9416, 0.7947], ["O", "2i", 0.2425, 0.7442, 0.4354], ["O", "2i", 0.2904, 0.0951, 0.0883], ["H", "2i", 0.0145, 0.4037, 0.8494], ["H", "2i", 0.0946, 0.7311, 0.4839], ["H", "2i", 0.2233, 0.0437, 0.707], ["H", "2i", 0.2385, 0.6375, 0.1598], ["H", "2i", 0.2463, 0.7958, 0.7855], ["H", "2i", 0.2829, 0.1612, 0.1866], ["H", "2i", 0.2684, 0.8955, 0.4331], ["H", "2i", 0.3708, 0.1869, 0.0093], ["Cl", "2i", 0.2482, 0.2373, 0.4401], ["Cl", "2i", 0.378, 0.459, 0.7834]], "relaxed_in": "r²SCAN+U+rVV10 (U = 2.3 eV on Co)", "starting_structure": "a calculated one from the Materials Project"}, "ground_state": {"method": "r²SCAN+U+rVV10", "program": "our DFT code", "energy_above_hull_meV_per_atom": 0, "magnetic_order": "antiferromagnetic"}, "run_times": {"this_property": ["Our DFT code, r²SCAN+U+rVV10 single point with Bader charges (60 atoms, 75 k-points, spin-polarised): 2.3 min on 16 vCPUs (AMD EPYC)."]}}